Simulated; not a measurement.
{"material": "Hf0.5Zr0.5O2 with Ba on 3.12% of the cation sites and compensating vacancies on 1.56% of the O sites, as a (111) film at -3% biaxial strain", "series": ["Hf0.5Zr0.5O2 with 1 X on cation sites and 1 anion vacancy, in a cell of 32 formula units, as a (111) film at -3% strain: the element X changes", "Hf0.5Zr0.5O2 with 1 Ba on cation sites and 1 anion vacancy, in a cell of 32 formula units, as a (111) film: the strain changes", "Fluorite oxides with 1 Ba on cation sites and 1 anion vacancy, in a cell of 32 formula units, as a (111) film at -3% strain: the host changes"], "method": "Plane-wave PAW DFT in our DFT code, with static nuclei, in a neutral periodic cell of 32 formula units, Zr16Hf15BaO63. Structures were searched with the learned potential PET-MAD, which also proposed the steps, and relaxed on r²SCAN+rVV10's forces at the k-point (¼, ¼, ¼). Values in r²SCAN, PBEsol and LDA are each relaxed again in that functional, on its own lattice, and HSE06's are single points on the r²SCAN+rVV10 structures. Energies, gaps and charges are taken on four k-points that include Γ, after a search for lower electronic states, which also tries spin in the main method, and in the others if the gap is narrow. A gap is between the last filled and the first empty level there, a defect's included. The smooth cutoff is centred at 570 eV, or 510 eV in HSE06. The film is a bulk cell with no surfaces, whose plane is held at this strain from the same composition's stress-free polar phase (positive is tensile). It can stretch and shear out of that plane. The polar phase's long axis is a, its polar and spacer layers alternate along b, and its polar axis is c. Space groups are those of the pure oxides. The starting state was tested for a plateau by relaxing its atoms further, towards 0.001 eV/Å, and then its cell if they moved, and any fall of over 0.5 meV per formula unit was kept. The reversed states and any minimum on a route weren't tested so. The cations are in one fixed quasi-random arrangement. Coordinations are Hoppe's effective ones, with their weighted bond lengths. The dopants' and vacancies' sites aren't searched again in the reversed state, so it can differ in energy. Uniform reversal is a climbing elastic band on which the rows of anions along c are held in step, as is the ions' net shift along a and b. The atoms are otherwise free. A barrier is its top over the starting state. That top wasn't tested for a second unstable direction, so a lower way may lie beside it. The polarisation is half the charge that a reversal moves along c, by Berry phases. Those phases, and the images' and the reversed state's energies, are at (¼, ¼, ¼). The steepest slope is the field along c at which the band's own path would run downhill throughout. Nothing is relaxed in a field, so it only estimates the intrinsic coercive field. Real films switch by nuclei and moving walls, at lower fields. The free path holds no atoms, and its barrier depends on the cell's size. It was searched with PET-MAD, on which its way between the saddles rests. The other methods have only the saddle that is highest in the main one.", "known_errors": ["The checks against measurements give mean differences, for r²SCAN+rVV10 unless another method is named. Our marks were set beforehand. A value's is in brackets, and changes between compositions or stresses have to be within 50% of their size, with 80% going the right way.", "The polarisation by the tetragonal route, against spontaneous ones inferred from Y-doped HfO2 films: 12% off on 3 values (mark 20%). This met our marks.", "That polarisation, against √3 times the remanent one of (111) HfO2 films with Ce, Y or Zr: 2.1 times as large on 5 values (mark 20%); the changes are 46% off; 2 of 2 go the right way. This missed our marks. A remanent value counts only the part of a film that is polar and switches.", "The steepest slope of a uniform reversal's energy against its polarisation, on the route where it's least, against the coercive fields along c of (111) HfO2 films with Ce, Y or Zr: 7.7 times as large on 5 values (mark 50%). This missed our marks. Films switch by nuclei and moving walls.", "Barriers have no measured values. Other dopants weren't checked, nor the effects of vacancies or strain.", "VASP's r²SCAN+rVV10 differs by 4% on 22 barriers (of 74 meV per formula unit on average).", "In undoped crystals, on 24 barriers (of 106 meV per formula unit on average), the differences from the RPA are 5% for r²SCAN+rVV10, 7% for r²SCAN, 5% for PBEsol, 9% for LDA and 12% for HSE06.", "The free path is searched twice, the second time harder, and the lower sound one is kept. ", "Our DFT code warns that the Berry phases' mesh is coarse, but 2×2×4 k-points changed 15 polarisations by 0.3% at most.", "Another quasi-random arrangement of the dopants changed 48 uniform barriers by 11% on average, and 37 meV per formula unit at most."], "starting_state": {"r²SCAN+rVV10": {"a_b_c_A": [5.202, 4.991, 5.034], "angles_deg": [87.8, 88.0, 87.9], "volume_per_cation_site_A3": 32.61, "by_element": {"Ba": {"coordination": 6.9, "bond_A": 2.57, "bader_charge_e": 1.52}, "Hf": {"coordination": 6.6, "bond_A": 2.106, "bader_charge_e": 2.71}, "Zr": {"coordination": 6.6, "bond_A": 2.123, "bader_charge_e": 2.68}, "O": {"coordination": 3.3, "bond_A": 2.115, "bader_charge_e": -1.35}}, "mean_anion_shifts_from_fluorite_A": {"tetragonal_along_a": 0.349, "polar_along_c": 0.312, "antipolar_along_c": 0.309}, "mean_stress_in_the_plane_GPa": -13.0}, "gap_eV": {"r²SCAN+rVV10": 4.31, "HSE06": 5.39}}, "uniform_reversal": {"by the tetragonal structure": {"motion": "The threefold oxygens go back through their fluorite sites, and the same layers end polar.", "no_band_to_a_reversed_state": "In r²SCAN+rVV10 the reversed state relaxed to a structure nearer to the tetragonal phase. It ended 0.38 Å rms from the pure tetragonal phase, with 3 atoms over 0.7 Å from its sites, and 23% of the way to the monoclinic phase.", "HSE06_along_the_band": {"about": "The r²SCAN+rVV10 top is image 3, where the start is 0. HSE06 was run on each inner image whose r²SCAN+rVV10 energy over the start is positive and exceeds 80% of HSE06's at that top, and its highest counts as its top. Its own path wasn't relaxed.", "energy_by_image_meV_per_formula_unit": {"2": 10.1, "3": 11.2, "4": -7.5}}, "r²SCAN+rVV10": {"tetragonal_minimum": "a distorted one, in which only 0% of the Hf and Zr that could have eight bonds keep them", "anions'_mean_travel_against_the_cations_A": 0.281, "effective_charge_of_an_anion_over_that_travel_e": -2.02, "images": {"charge_switched_uC_per_cm2": [0.0, 7.8, 15.5, 22.8, 38.2, 49.6, 54.8], "energy_meV_per_formula_unit": [0.0, 8.3, 20.1, 24.2, 11.0, -10.4, -20.5], "largest_force_left_eV_per_A": 0.02}}, "top": {"r²SCAN+rVV10": {"a_b_c_A": [5.243, 5.035, 5.068], "angles_deg": [86.9, 87.2, 87.0], "volume_per_cation_site_A3": 33.31, "by_element": {"Ba": {"coordination": 7.1, "bond_A": 2.585, "bader_charge_e": 1.53}, "Hf": {"coordination": 6.4, "bond_A": 2.103, "bader_charge_e": 2.72}, "Zr": {"coordination": 6.3, "bond_A": 2.117, "bader_charge_e": 2.68}, "O": {"coordination": 3.2, "bond_A": 2.113, "bader_charge_e": -1.35}}, "mean_anion_shifts_from_fluorite_A": {"tetragonal_along_a": 0.331, "polar_along_c": 0.194, "antipolar_along_c": 0.176}, "mean_stress_in_the_plane_GPa": -10.0}, "gap_eV": {"r²SCAN+rVV10": 4.42, "HSE06": 5.51}}}, "with the layers changing roles": {"motion": "The spacer layers turn polar as the polar ones turn into spacers. Halfway is the Pbcn structure, or the tetragonal one where the antipolar shift vanishes.", "no_band_to_a_reversed_state": "In r²SCAN+rVV10 the reversed state relaxed to a structure nearer to the tetragonal phase. It ended 0.38 Å rms from the pure tetragonal phase, with 2 atoms over 0.7 Å from its sites, and 29% of the way to the monoclinic phase."}, "across the cation planes": {"motion": "The threefold oxygens go on through a plane of cations, by the Pbcm structure. That moves charge the opposite way to the other two routes.", "barrier_meV_per_formula_unit": {"r²SCAN+rVV10": 110.4, "r²SCAN": 122.6, "PBEsol": 112.2, "LDA": 108.0, "HSE06": 134.5}, "polarisation_uC_per_cm2": {"r²SCAN+rVV10": 60.4, "r²SCAN": 62.6, "PBEsol": 61.2, "LDA": 60.5}, "steepest_slope_as_a_field_there_and_back_MV_per_cm": {"r²SCAN+rVV10": [14.8, 16.7], "r²SCAN": [15.6, 17.5], "PBEsol": [15.6, 18.0], "LDA": [16.0, 19.0]}, "reversed_state's_energy_meV_per_formula_unit": {"r²SCAN+rVV10": -8.8, "r²SCAN": -7.8, "PBEsol": -7.8, "LDA": -9.2}, "r²SCAN+rVV10": {"polarisation_normal_to_the_film_uC_per_cm2": 36.4, "anions'_mean_travel_against_the_cations_A": 0.613, "effective_charge_of_an_anion_over_that_travel_e": -2.04, "images": {"charge_switched_uC_per_cm2": [0.0, 8.0, 18.3, 30.8, 45.3, 62.4, 78.5, 92.3, 104.0, 113.5, 120.9], "energy_meV_per_formula_unit": [0.0, 7.0, 30.7, 68.2, 100.5, 110.5, 98.8, 62.0, 22.7, -2.0, -8.8], "largest_force_left_eV_per_A": 0.05}}, "top": {"r²SCAN+rVV10": {"a_b_c_A": [5.199, 4.959, 5.006], "angles_deg": [88.4, 88.3, 88.3], "volume_per_cation_site_A3": 32.23, "by_element": {"Ba": {"coordination": 7.2, "bond_A": 2.605, "bader_charge_e": 1.51}, "Hf": {"coordination": 6.2, "bond_A": 2.101, "bader_charge_e": 2.7}, "Zr": {"coordination": 6.2, "bond_A": 2.118, "bader_charge_e": 2.67}, "O": {"coordination": 3.1, "bond_A": 2.103, "bader_charge_e": -1.34}}, "mean_anion_shifts_from_fluorite_A": {"tetragonal_along_a": 0.379, "polar_along_c": 0.622, "antipolar_along_c": 0.622}, "mean_stress_in_the_plane_GPa": -9.4}, "gap_eV": {"r²SCAN+rVV10": 4.12, "HSE06": 5.18}}}}, "lowest_free_path_found": {"search": "PET-MAD relaxed 2 paths, towards 1 reversed state. The one that was kept, by its r²SCAN+rVV10 top, began as the route across the cation planes, taken by single rows of oxygen. It has 5 high summits in PET-MAD, of which r²SCAN+rVV10 refined 1.", "barrier_meV_per_formula_unit": {"r²SCAN+rVV10": 21.6, "r²SCAN": 22.6, "PBEsol": 21.1, "LDA": 22.2, "HSE06": 23.9}, "PET-MAD": {"deepest_well_on_the_way_under_both_polar_states_meV_per_formula_unit": 15}, "r²SCAN+rVV10": {"barrier_eV_per_cell": 0.69, "barrier_over_the_lowest_uniform_one": 0.2, "rows_of_oxygen_at_the_top": {"under a fifth of the way": 7, "on their way": 1, "over four fifths of the way": 0}}, "top": {"r²SCAN+rVV10": {"a_b_c_A": [5.195, 4.996, 5.05], "angles_deg": [87.6, 87.9, 87.9], "volume_per_cation_site_A3": 32.69, "by_element": {"Ba": {"coordination": 6.9, "bond_A": 2.573, "bader_charge_e": 1.52}, "Hf": {"coordination": 6.5, "bond_A": 2.103, "bader_charge_e": 2.71}, "Zr": {"coordination": 6.6, "bond_A": 2.124, "bader_charge_e": 2.68}, "O": {"coordination": 3.3, "bond_A": 2.112, "bader_charge_e": -1.35}}, "mean_anion_shifts_from_fluorite_A": {"tetragonal_along_a": 0.349, "polar_along_c": 0.368, "antipolar_along_c": 0.37}, "mean_stress_in_the_plane_GPa": -11.6}, "gap_eV": {"r²SCAN+rVV10": 4.3, "HSE06": 5.38}}}, "changes": {"from": "Hf0.5Zr0.5O2 with Ba on 3.12% of the cation sites and compensating vacancies on 1.56% of the O sites, as a (111) film at 0% biaxial strain", "the barrier to uniform reversal across the cation planes, in meV per formula unit": {"r²SCAN+rVV10": -33.1, "r²SCAN": -31.7, "PBEsol": -32.7, "LDA": -35.4, "HSE06": -35.6, "methods_agree_on_the_sign": "yes"}, "the barrier on the lowest free path found, in meV per formula unit": {"r²SCAN+rVV10": -27.6, "r²SCAN": -25.7, "PBEsol": -24.1, "LDA": -27.2, "HSE06": -24.7, "methods_agree_on_the_sign": "yes"}, "the polarisation that reverses across the cation planes, in μC/cm²": {"r²SCAN+rVV10": -3.5, "r²SCAN": -2.9, "PBEsol": -2.9, "LDA": -3.3, "methods_agree_on_the_sign": "yes"}}, "r²SCAN+rVV10_structure_at_the_top_across_the_cation_planes": {"cell_A": [[10.397, 0.134, 0.134], [0.169, 9.916, 0.134], [0.169, 0.134, 10.01]], "fractional_positions": {"Ba": "0.9950 0.9592 0.9831", "Hf": "0.0198 0.0076 0.4789; 0.9886 0.2406 0.7213; 0.0187 0.5093 0.4727; 0.9894 0.7399 0.2425; 0.2676 0.2408 0.4818; 0.2707 0.7394 0.4889; 0.4843 0.2452 0.2227; 0.4851 0.2432 0.7179; 0.5133 0.5067 0.9744; 0.5152 0.5121 0.4699; 0.4844 0.7471 0.2173; 0.7368 0.0225 0.7376; 0.7655 0.2381 0.9821; 0.7701 0.2451 0.4784; 0.7472 0.7353 0.9717", "Zr": "0.9866 0.2445 0.2241; 0.0147 0.5149 0.9785; 0.9850 0.7388 0.7092; 0.2362 0.0173 0.2419; 0.2345 0.0124 0.7378; 0.2591 0.2350 0.9821; 0.2370 0.5143 0.2366; 0.2351 0.5134 0.7419; 0.2725 0.7437 0.9820; 0.5157 0.0156 0.9759; 0.5184 0.0125 0.4763; 0.4845 0.7454 0.7171; 0.7364 0.0193 0.2394; 0.7357 0.5156 0.2364; 0.7359 0.5075 0.7378; 0.7608 0.7350 0.4822", "O": "0.1293 0.1446 0.1093; 0.1262 0.1599 0.3578; 0.1269 0.1481 0.6015; 0.1277 0.1644 0.8490; 0.0515 0.4399 0.2389; 0.2003 0.4287 0.4598; 0.0505 0.4293 0.7539; 0.2009 0.4345 0.9731; 0.1194 0.6681 0.1013; 0.1314 0.6590 0.3586; 0.1300 0.6357 0.6008; 0.1190 0.6712 0.8540; 0.0565 0.9250 0.2698; 0.2060 0.9292 0.4774; 0.0562 0.9241 0.7212; 0.2285 0.9326 0.9501; 0.3770 0.0983 0.1070; 0.3788 0.1093 0.3558; 0.3776 0.0977 0.6064; 0.3811 0.1170 0.8526; 0.3016 0.3263 0.2266; 0.4498 0.3268 0.4869; 0.3021 0.3297 0.7058; 0.4450 0.3258 0.9989; 0.3769 0.5961 0.1061; 0.3790 0.6151 0.3536; 0.3784 0.5915 0.6054; 0.3773 0.6098 0.8553; 0.3024 0.8287 0.2119; 0.4540 0.8235 0.4968; 0.3014 0.8197 0.7094; 0.4632 0.8229 0.0011; 0.6231 0.1483 0.1040; 0.6251 0.1625 0.3558; 0.6283 0.1474 0.6023; 0.6238 0.1620 0.8536; 0.5535 0.4307 0.2429; 0.6984 0.4348 0.4645; 0.5519 0.4265 0.7520; 0.7018 0.4312 0.9656; 0.6240 0.6428 0.1023; 0.6263 0.6636 0.3508; 0.6267 0.6412 0.6057; 0.6200 0.6570 0.8534; 0.5560 0.9282 0.2471; 0.7036 0.9270 0.4676; 0.5558 0.9286 0.7444; 0.7100 0.9342 0.9679; 0.8649 0.1168 0.1135; 0.8800 0.1065 0.3572; 0.8771 0.0963 0.6029; 0.8692 0.1253 0.8473; 0.8041 0.3307 0.2428; 0.9523 0.3264 0.4840; 0.8029 0.3275 0.6971; 0.9427 0.3340 0.0019; 0.8755 0.6186 0.1012; 0.8764 0.6085 0.3554; 0.8753 0.5942 0.6044; 0.8753 0.6144 0.8557; 0.8207 0.8404 0.1989; 0.9456 0.8189 0.4945; 0.8080 0.8320 0.7475"}}, "run_times": ["tighter r²SCAN+rVV10 relaxations of the phases in our DFT code, 5 runs (95 atoms): 67 to 114 s each on 8 vCPUs (AMD EPYC 9755, Intel Xeon).", "one route's r²SCAN+rVV10 relaxations and elastic bands in our DFT code, with starts and steps from PET-MAD, 3 runs (95 atoms): 534 to 1,576 s each on 8 vCPUs (AMD EPYC 9755, Intel Xeon 6975P-C).", "a search for paths with PET-MAD, and its r²SCAN+rVV10 saddles in our DFT code, 2 runs (95 atoms): 709 to 715 s each on 16 vCPUs (Intel Xeon 6975P-C, Intel Xeon Platinum 8488C).", "r²SCAN+rVV10 single points in our DFT code, with a search for lower electronic states and Bader charges (95 atoms): 1,573 s on 8 vCPUs (AMD EPYC 9755).", "the phases, bands and saddle relaxed again in r²SCAN, in our DFT code, with steps from PET-MAD (95 atoms): 1,336 s on 8 vCPUs (AMD EPYC 9755).", "tighter r²SCAN relaxations of the phases in our DFT code (95 atoms): 302 s on 8 vCPUs (AMD EPYC 9755).", "r²SCAN single points in our DFT code, with a search for lower electronic states (95 atoms): 557 s on 8 vCPUs (Intel Xeon 6975P-C).", "the phases, bands and saddle relaxed again in PBEsol, in our DFT code, with steps from PET-MAD (95 atoms): 641 s on 8 vCPUs (AMD EPYC 9755).", "tighter PBEsol relaxations of the phases in our DFT code (95 atoms): 201 s on 8 vCPUs (AMD EPYC 9755).", "PBEsol single points in our DFT code, with a search for lower electronic states (95 atoms): 127 s on 8 vCPUs (AMD EPYC 9755).", "the phases, bands and saddle relaxed again in LDA, in our DFT code, with steps from PET-MAD (95 atoms): 667 s on 8 vCPUs (Intel Xeon 6975P-C).", "tighter LDA relaxations of the phases in our DFT code (95 atoms): 162 s on 8 vCPUs (Intel Xeon 6975P-C).", "LDA single points in our DFT code, with a search for lower electronic states (95 atoms): 134 s on 8 vCPUs (AMD EPYC 9755).", "HSE06 single points in our DFT code, with a search for lower electronic states, 2 runs (95 atoms): 29 to 58 s each on one H100.", "r²SCAN+rVV10 single points in our DFT code, with a search for lower electronic states and Berry phases (95 atoms): 1,305 s on 8 vCPUs (Intel Xeon 6975P-C).", "r²SCAN single points in our DFT code, with a search for lower electronic states and Berry phases (95 atoms): 792 s on 8 vCPUs (AMD EPYC 9755).", "PBEsol single points in our DFT code, with a search for lower electronic states and Berry phases (95 atoms): 161 s on 8 vCPUs (AMD EPYC 9755).", "LDA single points in our DFT code, with a search for lower electronic states and Berry phases (95 atoms): 150 s on 8 vCPUs (AMD EPYC 9755)."]}